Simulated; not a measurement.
{"material": "amorphous Ge₃₆Te₃₉S₂₅", "nominal_atomic_percent": {"Ge": 36.0, "S": 25.0, "Te": 39.0}, "how_its_cells_were_made": "A learned potential (a NEP) cooled 6 melts of about 100 atoms (starting temperature 1200 K) at 0.7 K/ps, under 0.3 GPa, and another, PET-MAD, annealed them. VASP, in r²SCAN+rVV10 without spin, then relaxed each glass's atoms and volume at 0 K. The melts were cooled under a load, which was chosen to bring six trial glasses near their measured densities. So fast a quench leaves more disorder than a real glass has, and the composition may really crystallise or unmix.", "cell": "Number 3 of 6. One cell's values scatter about the glass's.", "atoms_in_the_cell": {"Ge": 36, "S": 25, "Te": 39}, "structure": {"method": "A learned potential's quench, last relaxed in r²SCAN+rVV10 by our DFT code.", "cubic_cell_side_angstrom": 14.66, "positions_angstrom": {"Ge": [[6.53, 2.41, 7.25], [3.39, 14.24, 14.29], [9.14, 0.16, 8.21], [4.89, 12.27, 0.05], [4.4, 4.85, 6.1], [11.51, 6.08, 8.95], [2.79, 12.01, 2.8], [12.73, 13.79, 7.62], [2.33, 3.49, 0.36], [6.96, 7.03, 1.17], [2.94, 1.69, 5.23], [12.08, 4.74, 3.52], [9.08, 8.68, 10.79], [1.76, 0.36, 1.52], [9.1, 4.69, 1.2], [4.12, 7.15, 3.17], [1.72, 1.05, 11.61], [4.57, 8.46, 6.27], [2.07, 8.54, 3.34], [10.7, 11.39, 13.59], [11.72, 11.5, 2.59], [0.04, 7.62, 10.34], [7.33, 13.74, 12.89], [7.37, 6.51, 7.91], [4.72, 1.36, 13.01], [5.92, 13.39, 7.65], [0.88, 9.59, 1.41], [5.85, 9.5, 9.49], [13.3, 9.52, 13.11], [13.38, 8.51, 4.42], [13.97, 1.52, 5.05], [10.28, 1.81, 2.49], [9.6, 9.04, 1.73], [9.47, 3.45, 9.4], [6.07, 12.09, 11.45], [1.41, 6.93, 13.51]], "S": [[10.42, 3.37, 4.13], [4.91, 6.4, 7.65], [6.99, 13.08, 0.32], [1.0, 11.82, 1.45], [8.62, 2.5, 1.16], [1.05, 0.6, 6.13], [4.58, 11.03, 1.9], [3.15, 14.11, 3.24], [8.01, 5.85, 2.79], [7.32, 9.18, 1.31], [4.72, 6.81, 1.05], [3.39, 5.28, 4.14], [2.61, 2.39, 2.26], [12.87, 11.82, 13.56], [8.45, 1.51, 6.53], [7.27, 14.26, 9.28], [14.21, 6.55, 12.28], [1.43, 9.2, 13.9], [0.6, 7.26, 4.47], [9.91, 11.36, 1.06], [10.21, 1.36, 9.79], [6.25, 3.74, 5.48], [3.75, 1.74, 11.0], [6.94, 1.23, 12.53], [5.76, 8.0, 4.32]], "Te": [[10.78, 4.85, 11.15], [13.3, 9.98, 6.68], [13.01, 8.95, 1.73], [9.85, 13.47, 12.27], [8.07, 11.02, 10.09], [9.68, 14.27, 3.67], [14.62, 1.57, 9.79], [13.39, 13.81, 10.16], [10.39, 12.68, 7.41], [6.84, 3.73, 9.48], [13.61, 9.97, 10.46], [8.01, 5.77, 13.78], [4.39, 12.1, 9.37], [2.48, 10.59, 4.91], [14.04, 6.02, 8.41], [14.48, 12.45, 6.14], [10.43, 8.44, 8.59], [9.92, 10.29, 4.14], [0.58, 2.62, 13.35], [10.36, 4.55, 7.21], [3.43, 6.26, 11.99], [13.26, 14.35, 3.29], [6.87, 14.39, 3.64], [6.99, 9.3, 7.07], [10.27, 8.76, 13.12], [12.29, 1.62, 7.02], [5.0, 10.32, 12.94], [7.08, 7.04, 10.64], [2.54, 8.31, 10.33], [12.57, 1.49, 1.32], [4.37, 0.85, 7.5], [14.44, 3.96, 4.29], [1.89, 13.25, 12.38], [11.65, 5.17, 0.97], [2.52, 3.6, 7.25], [11.38, 6.87, 4.9], [6.76, 12.29, 5.4], [1.11, 5.72, 1.11], [4.76, 3.75, 14.16]]}}, "density": {"method": "The volume that VASP's r²SCAN+rVV10 gave after the learned potential's quench.", "known_error": "It was about 4% under the measured density in 32 chalcogenide glasses and films.", "g_per_cm3": 4.42}, "thermal_conductivity": {"method": "Calculated by the harmonic theory of Allen and Feldman, in r²SCAN+rVV10 without spin, by our plane-wave PAW DFT code. That relaxed the cell's atoms again at its volume, to 0.003 eV/Å, and found its force constants by perturbation theory, at 300 eV and Γ. They were interpolated to 4×4×4 wavevectors. The long-ranged forces of the Born charges are left out in this cell, and the levels there are smeared by 0.05 eV. A mode's diffusivity sums its couplings to the others by the heat flux, and we gave that sum's delta function a Gaussian's standard deviation of 0.42 meV, which is four spacings of the lower half of the modes. The modes have Bose–Einstein statistics, and the structure is frozen at every temperature. Anharmonicity, the long free paths of sound waves, any electrons' heat and a film's interfaces are left out.", "known_error": "It usually reads low, and it failed its check on changes. For about 35 chalcogenide glasses and films at room temperature, it gave a median of about 0.75 of the measured value, and 0.6 to 1.15 for eight in ten. Most bulk selenides read about 0.7, as did Ge₂Sb₂Te₅, the best-measured film, while one laboratory's films and two Te-rich glasses mostly read high. It followed the changes among bulk Ge–Ga–Se glasses, but among like tellurides it did worse than assuming none. Other temperatures are unchecked, and many such glasses soften or crystallise below 600 K.", "cautions": ["Some of these results are doubtful; see the notes after them."], "at_300_k_w_per_m_k": 0.128, "along_x_y_and_z_at_300_k_w_per_m_k": [0.129, 0.145, 0.11], "by_temperature_w_per_m_k": {"100 K": 0.116, "150 K": 0.123, "200 K": 0.125, "250 K": 0.127, "300 K": 0.128, "400 K": 0.129, "500 K": 0.129, "600 K": 0.129}, "notes_on_the_results": {"cautions": ["In this cell, some interpolated modes away from Γ are imaginary, and are left out.", "Its response to a field was very uneven, or off by over 10% by the program's estimate, so it was run again without the field."]}}, "run_times": ["r²SCAN+rVV10 relaxation, perturbation theory with a field and Allen–Feldman sums in our DFT code (100 atoms): 1,010 s on 16 vCPUs (AMD EPYC).", "r²SCAN+rVV10 relaxation, perturbation theory and Allen–Feldman sums in our DFT code (100 atoms): 770 s on 16 vCPUs (AMD EPYC)."]}